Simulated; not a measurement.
{"formula": "NaTlNpTe3", "space_group": "P2_1/m", "property": "magnetic ground state among collinear orders", "method": {"name": "r²SCAN+rVV10", "program": "dft", "known_error": "On compounds of Ce, Yb and the actinides in our tests, it told rightly whether a magnet has a net moment or is an antiferromagnet in 29 of 41, and gave moments to 30 of 43 that have no magnetic order."}, "notes": ["The moments are spins alone, and a site's is that within a sphere whose radius is about 0.4 of its atom's shortest bond.", "A label such as Te2 counts that element's sites, in the structure's order.", "A partly filled 5f shell has several states in r²SCAN, and a calculation can end in one that is up to 0.1 eV per atom above the lowest, with another gap and another ranking of the magnetic orders.", "The moments on neptunium are the spins alone, without the orbital moment, which opposes the spin and is usually as large or larger. The real moments on neptunium, and their order, may be quite different, or they may vanish.", "The ground state leaves out spin–orbit coupling, which may narrow or close its gap."], "caution": "Some of these results are doubtful; see the notes after them.", "structure": {"cell": {"a": 8.374, "b": 4.477, "c": 10.783, "beta": 93.45}, "sites": [["Na", "2e", 0.2392, 0.25, 0.4907], ["Tl", "2e", 0.933, 0.25, 0.8364], ["Np", "2e", 0.5818, 0.25, 0.182], ["Te", "2e", 0.294, 0.25, 0.9884], ["Te", "2e", 0.5729, 0.25, 0.6736], ["Te", "2e", 0.8916, 0.25, 0.3306]], "relaxed_in": "r²SCAN+rVV10", "starting_structure": "a calculated one from the Alexandria database"}, "values": {"magnetic_order": "antiferromagnetic", "kind_of_order_is_decided_in_this_method": true, "net_moment_μB_per_formula_unit": 0.0, "site_moments_μB": {"Np": [3.3, -3.3], "Te2": [0.08, -0.08], "Te3": [0.07, -0.07]}}, "ground_state": {"method": "r²SCAN+rVV10", "program": "dft", "energy_above_hull_meV_per_atom": 59}, "notes_on_the_results": {"notes": ["By their coarse meshes of k-points, the list's energies can be several meV off.", "Spins are parallel out to 4.48 Å, and opposed in all of the Np–Np pairs at 4.65 Å. The spins form (001) layers 3.9 to 6.8 Å apart, two up and two down.", "This is the lowest state found from 11 collinear starts. The list's distances and energies, per Np, are from rougher runs with fewer k-points, on the structure relaxed from parallel spins. With the two compared states relaxed and with the full k-points, this state lies 16.7 meV per Np below parallel spins. The list leaves out further states, from +3.2 up. In the list, the states at −0.7, 0, +0.1 and +38 are metals.", "This order ends lower than in the list, after a relaxation that shifts atoms by up to 0.05 Å.", "Its bands and formation energy have no values with spin–orbit coupling, since the further runs for that didn't find the crystal's gap again, even without the coupling.", "The sizes of their spin moments in μB with the coupling, and in brackets without it, are: Np 3.11 (3.47).", "In r²SCAN+rVV10, a gap as narrow as this crystal's is often half the real one, or less."]}}